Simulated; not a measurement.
{"formula": "CaCuN", "space_group": "P4_2/mmc", "property": "electric field gradients and quadrupole couplings", "method": {"name": "r²SCAN", "program": "dft", "known_error": "In our tests on 74 crystals, 83 quadrupole couplings of various elements lay typically 10% from the measured ones, and within 25% four times in five, though small ones can be far off."}, "notes": ["The gradients are for atoms at rest. Vzz is the tensor's principal value of largest size. A coupling is the size of eQVzz/h, for the isotope's tabulated quadrupole moment Q (Stone, IAEA, INDC(NDS)-0833, 2021)."], "caution": "The crystal's structure or ground state is in some doubt; see the notes after the results.", "values": {"sites": {"Ca": {"Vzz_1e21_V_per_m2": -2.66, "asymmetry": 0.0, "isotope": "43Ca", "quadrupole_coupling_size_MHz": 2.63, "highest_NQR_line_MHz": 0.563}, "Cu": {"Vzz_1e21_V_per_m2": -10.6, "asymmetry": 0.19, "Vzz_axis": "at right angles to c (towards a neighbouring N)", "isotope": "63Cu", "quadrupole_coupling_size_MHz": 56.5, "highest_NQR_line_MHz": 28.4}, "N": {"Vzz_1e21_V_per_m2": 3.45, "asymmetry": 0.33, "isotope": "14N", "quadrupole_coupling_size_MHz": 1.7, "highest_NQR_line_MHz": 1.42}}}, "structure": {"cell": {"a": 3.667, "c": 6.755}, "sites": [["Ca", "2e", 0, 0, 0.25], ["Cu", "2b", 0.5, 0.5, 0], ["N", "2c", 0, 0.5, 0]], "relaxed_in": "r²SCAN", "starting_structure": "a calculated one from the Alexandria database"}, "ground_state": {"method": "r²SCAN", "program": "dft", "energy_above_hull_meV_per_atom": 0, "magnetic_order": "none"}, "notes_on_the_results": {"notes": ["By Löwdin's projections, Cu's d orbitals hold 9.59 electrons, and dxy + dx²−y² − (dxz + dyz)/2 − dz² is +0.29, with z along the axis of Vzz. These counts move charge from anions to cations, so they compare only between sites with like neighbours, and to about 0.03 electron. A positive imbalance makes Vzz more positive, but uneven p orbitals, which aren't counted, often outweigh it.", "The remaining notes are on the crystal's structure and ground state.", "In r²SCAN, a gap as narrow as this crystal's is often half the real one, or less."]}, "run_times": {"this_property": ["r²SCAN single point with electric field gradients (6 atoms, 392 k-points): 6 s on 4 vCPUs (AMD EPYC).", "r²SCAN single point (6 atoms, 392 k-points): 8 s on 4 vCPUs (AMD EPYC).", "Together these used 56 vCPU-seconds."]}}